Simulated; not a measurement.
{"formula": "Na2Mn2Si2O7", "space_group": "P2_1/c", "property": "a calculation that gave no result", "of": {"calculation": "magnetocrystalline anisotropy", "settings": {"functional": "r2SCAN", "self-consistent": false}}, "method": {"name": "magnetocrystalline anisotropy, for the crystal as relaxed in r²SCAN+U (U = 1.7 eV on Mn)", "program": "dft"}, "notes": ["The remaining notes are on the crystal's structure and ground state.", "In our tests on oxides of divalent Mn or Ni, the gap in r²SCAN with a U was mostly too narrow, by up to 1.8 eV.", "r²SCAN+U can choose the wrong magnetic order, or give one to a crystal that really has none."], "structure": {"cell": {"a": 5.719, "b": 13.318, "c": 10.458, "beta": 123.27}, "sites": [["Na", "4e", 0.0532, 0.1645, 0.381], ["Na", "4e", 0.4128, 0.2472, 0.6933], ["Mn", "4e", 0.2189, 0.0802, 0.8822], ["Mn", "4e", 0.4317, 0.0075, 0.2925], ["Si", "4e", 0.1528, 0.6188, 0.4716], ["Si", "4e", 0.2667, 0.6676, 0.9508], ["O", "4e", 0.0204, 0.0598, 0.192], ["O", "4e", 0.042, 0.1648, 0.9762], ["O", "4e", 0.0592, 0.1556, 0.682], ["O", "4e", 0.3406, 0.709, 0.4593], ["O", "4e", 0.3381, 0.6344, 0.1183], ["O", "4e", 0.3932, 0.5392, 0.5917], ["O", "4e", 0.4863, 0.6162, 0.9183]], "relaxed_in": "r²SCAN+U (U = 1.7 eV on Mn)", "starting_structure": "a measured one from the Crystallography Open Database"}, "ground_state": {"method": "r²SCAN+U", "program": "dft", "energy_above_hull_meV_per_atom": 3, "magnetic_order": "antiferromagnetic"}, "notes_on_the_results": {"notes": ["The anisotropy is not settled, since the spins' response to spin–orbit coupling comes out unstable. An unstable response may be the method's fault, or the calculated collinear order may be no minimum."]}, "run_times": {"this_calculation": ["r²SCAN single point with force-theorem magnetic anisotropy, stopped by an error, 3 runs (52 atoms, 16 k-points, spin-polarised): 2.5 to 4.8 min each on 16 vCPUs (AMD EPYC), summing to 10 min."]}}